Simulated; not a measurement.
{"formula": "LiTlPaTe3", "space_group": "P2_1/m", "property": "refractive index and optical absorption", "method": {"name": "r²SCAN+rVV10 by independent particles, moved to HSE06's gap, without excitons, local fields, phonons or spin–orbit coupling", "program": "dft", "known_error": "We have no test on magnets, and in our tests on 54 other crystals with direct gaps over 1.2 eV, it missed the refractive index measured below the gap by 3% on average."}, "notes": ["Spin–orbit coupling, which is left out, splits a partly filled f shell, and may change the gap and this spectrum markedly.", "The onsets share the error of HSE06's gap. We have no test on such magnets, and in our tests on four magnetic dioxides of actinides HSE06 missed the measured gap by 0.3 eV on average.", "The remaining notes are on the crystal's structure and ground state.", "Few compounds of Pa have been made, so a missing competing phase is likelier than usual.", "A partly filled 5f shell has several states in r²SCAN, and a calculation can end in one that is up to 0.1 eV per atom above the lowest, with another gap and another ranking of the magnetic orders.", "With moments on an open 5f shell, the gap in r²SCAN+rVV10 was typically one to two thirds of HSE06's in our tests, both without spin–orbit coupling, which may narrow them.", "With spin–orbit coupling a gap in r²SCAN+rVV10 is usually too narrow, so it needn't be nearer the real one than the gap without.", "r²SCAN+rVV10 can choose the wrong magnetic order, or give one to a crystal that really has none."], "caution": "Some of these results are doubtful; see the notes after them.", "structure": {"cell": {"a": 9.382, "b": 4.5, "c": 9.895, "beta": 103.91}, "sites": [["Li", "2e", 0.0805, 0.25, 0.0902], ["Tl", "2e", 0.1916, 0.25, 0.7492], ["Pa", "2e", 0.6771, 0.25, 0.6607], ["Te", "2e", 0.1122, 0.25, 0.3771], ["Te", "2e", 0.5538, 0.25, 0.3341], ["Te", "2e", 0.778, 0.25, 0.9732]], "relaxed_in": "r²SCAN+rVV10", "starting_structure": "a calculated one from the Alexandria database"}, "values": {"refractive_index_at_long_wavelengths": 2.61, "electronic_permittivity": 6.84, "refractive_index_at_589_nm": 2.84, "refractive_index_at_589_nm_by_polarisation": {"at 15° from a": 2.71, "nearly perpendicular to the ac plane": 2.9, "at 29° from c": 2.92}, "birefringence_at_long_wavelengths": 0.142, "birefringence_at_589_nm": 0.211, "abbe_number": null, "onset_of_direct_absorption_at_1_per_μm_eV": 2.25, "onset_above_band_gap_eV": 0.3, "onset_of_direct_absorption_at_10_per_μm_eV": 3.54, "direct_absorption_at_589_nm_per_μm": 0, "efficiency_of_an_ideal_solar_cell_0.5_μm_thick_by_direct_absorption_percent": 12.3}, "ground_state": {"method": "r²SCAN+rVV10", "program": "dft", "energy_above_hull_meV_per_atom": 30, "magnetic_order": "antiferromagnetic"}, "notes_on_the_results": {"notes": ["Every transition is moved up by 1.44 eV, which makes the least direct gap 2.13 eV, as in HSE06. The band gap in HSE06 is 1.95 eV, and without phonons nothing is absorbed between the two.", "The transition across r²SCAN+rVV10's least direct gap is forbidden or nearly so: its Kane energy 2|p|²/m is under 0.01 eV. The first transition at that point whose mean Kane energy is 1 eV or more lies 1.79 eV higher.", "Some polarisation reaches 1 per μm at 2.19 eV, and at 3.19 eV all of them do, a spread of 1.00 eV. The first polarisation lies at 55° from b and the last at 22° from c, 72° apart. In between, the strongest absorption falls back to 1.2 per μm, at 2.66 eV.", "Up to 9 eV, the mean ε₂, smoothed by 0.1 eV, has peaks of 0.41 at 2.4 eV and 13 at 4.4 eV.", "The mean index rises by 0.1283 from 656 to 486 nm, for an Abbe number of 14.4, which doesn't count, since the crystal absorbs at or near those wavelengths.", "Sunlight (AM1.5G) offers 15.8 mA/cm² above the band gap of 1.95 eV, of which a film 500 nm thick on a mirror, with no reflection at its front, absorbs 8.2 by direct transitions. With only the radiative loss of a perfect absorber with that gap, a film's efficiency would be 12.3%. That is as uncertain as the absorption near the edge.", "The shift exceeds the gap that it corrects, so the strength of the absorption near the edge is uncertain. Where that absorption is strong, the index is uncertain too, even at long wavelengths. In a magnet one shift for all transitions is crude, and those within an ion's own shell, which colour many such crystals, are missing. With Tl and Pa, spin–orbit coupling could lower the edge by anything from almost nothing to about 1.2 eV, and no value from this spectrum is corrected for that. If p, d or f levels of Tl, Pa and Te form a band edge, spin–orbit coupling mixes them, which can brighten a weak or forbidden transition, though not one that parity forbids, and can shrink the spread between polarisations. r²SCAN+rVV10 misplaces the f levels of Pa, so the transitions from or to them are unreliable.", "The remaining notes are on the crystal's structure and ground state.", "The ground state's moments on protactinium are the spins alone, without the orbital moments that spin–orbit coupling brings. The real moments on protactinium, and their order, may be quite different, or they may vanish.", "The ground state's band edges weren't searched for again with spin–orbit coupling, so its gap with that may be too wide."]}, "run_times": {"this_property": ["HSE06 single point with band energies, 3 runs (24 atoms, 12 k-points, spin-polarised): from 29 min (bands at 1 k-point) to 33 min (bands at 6 k-points) on 32 vCPUs (Intel Xeon), summing to 95 min.", "PBEsol+U single point, with its SCF unconverged (24 atoms, 4 k-points, spin-polarised): 16 min on 4 vCPUs (Intel Xeon).", "PBEsol+U single point, 2 runs (24 atoms, 4 k-points, spin-polarised): 48 s to 25 min each on 4 vCPUs (Intel Xeon).", "PBEsol+U search for the lowest filling of the orbitals (24 atoms, 4 k-points, spin-polarised, light settings): 20 min on 4 vCPUs (Intel Xeon).", "r²SCAN+rVV10 single point with independent-particle optics, 2 runs (24 atoms, 48 k-points, spin-polarised): 12 min (1 k-point for the optics, 88 empty bands) and 98 min (187 empty bands, k·p interpolation between the k-points) on 16 vCPUs (Intel Xeon).", "Together these used 84 vCPU-hours."]}}